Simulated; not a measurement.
{"formula": "MoSi2", "space_group": "I4/mmm", "property": "dilute substitutional solute", "of": {"solute": "Ag"}, "method": {"name": "r²SCAN supercell, relaxed in a fixed cell and corrected for its strain", "program": "dft", "known_error": "In pure non-magnetic metals, plain r²SCAN missed 22 measured heats of solution by 0.13 eV on average and up to 0.5, 32 changes of volume by 0.6 Å³ and up to 3.8, with transition metals' the worst, and 18 bindings with a vacancy by 0.07 eV and up to 0.2, and all three heats at saturation were 0.3 to 0.7 eV too high; no compound was checked."}, "notes": ["One atom of Ag took the place of one of Si or Mo in a supercell of 60 atoms that repeats every 10.1 Å, and the atoms were relaxed in the fixed cell. Each of two unlike sites was calculated.", "No site between the atoms was calculated. Each relaxation kept its starting symmetry, so a lower form with less would have been missed. Zero-point motion and the entropy of vibrations are left out."], "structure": {"cell": {"a": 3.202, "c": 7.819}, "sites": [["Mo", "2a", 0, 0, 0], ["Si", "4e", 0, 0, 0.3353]], "relaxed_in": "r²SCAN", "starting_structure": "a measured one from the Crystallography Open Database"}, "values": {"heat_of_solution_from_its_element_eV": null, "heat_of_solution_at_saturation_eV": null, "change_of_volume_Å3_per_solute_atom": null, "strongest_binding_with_a_neighbouring_vacancy_that_is_not_rare_at_that_chemical_potential_eV": null}, "ground_state": {"method": "r²SCAN", "program": "dft", "energy_above_hull_meV_per_atom": 0, "magnetic_order": "none"}, "notes_on_the_results": {"notes": ["With the Ag on Si, a check fails. The electrons or holes that it frees crowd the bands of so small a supercell, which can make its energy far too high. With a vacancy of Si at 2.63 Å, a check fails. The electrons or holes that it frees crowd the bands of so small a supercell, which can make its energy far too high. So the numbers below are only as calculated, and none counts as a value.", "Its heat of solution on Si is 2.81 eV, counted from fcc Ag (space group Fm-3m). That is for the growth of the host that favours the solute most, with a chemical potential, counted from the element at 0 K, of −0.55 eV for Si, in equilibrium with solid Mo₅Si₃ from the Materials Project. It would be 3.12 eV on Mo, in the growth that favours each. So those differences aren't site preferences. In a growth in which the host is poorest in Si, the Ag prefers the site of Si to that of Mo by 1.42 eV. In a growth in which the host is poorest in Mo, the Ag prefers the site of Mo to that of Si by 0.24 eV. None of the compounds of Ag that were calculated would form first in that growth, so the heat at saturation is the same. The higher that is, the less dissolves.", "Relaxing moves the nearest atoms: 5 Si by 0.02 Å inwards on average; 5 Mo by 0.11 Å outwards on average. By the cell's stress and the host's bulk modulus, each atom of Ag would swell the crystal by 7.1 Å³, or 53% of a mean atom's volume. For the fixed cell's strain, 0.03 eV has been taken off its energy there. The Ag has next to no moment.", "Its binding energy with a vacancy of Si at 2.63 Å is 0.00 eV, which is too little to tell from none. There the Ag, which is on Si, moves 0.23 Å towards the empty site. With other neighbours it is 1.20 eV for Mo at 2.62 Å, 0.72 eV for Mo at 2.60 Å and −0.48 eV for Si at 2.58 Å. Each is counted from the solute and the vacancy in cells of their own, with every cell corrected for its strain. A lone vacancy takes 2.39 eV on Si and 3.61 eV on Mo, in the growth for which the heat of solution is given. A kind that takes over 0.3 eV more than the cheapest is rare, and its binding doesn't count.", "With a vacancy of Mo at 2.60 Å, a check fails. The electrons or holes that it frees crowd the bands of so small a supercell, which can make its energy far too high. That bears on no value, but does on any figure above for that site or pair."]}, "run_times": {"this_property": ["Choice of a supercell: 4 s on 16 vCPUs (Intel Xeon).", "r²SCAN single point, 3 runs (3 atoms, 4,000 k-points): 35 to 55 s each on 4 vCPUs (Intel Xeon), summing to 2.4 min.", "r²SCAN single point, 20 runs: from 20 s (59 atoms, 3×3×3 k-mesh, spin-polarised) to 3.6 min (59 atoms, 200 k-points) on 16 vCPUs (AMD EPYC), summing to 25 min.", "r²SCAN relaxation in a fixed cell, 16 runs (3×3×3 k-mesh): from 16 s (60 atoms, 4 steps) to 91 s (59 atoms, 7 steps) on 16 vCPUs (AMD EPYC), summing to 9.9 min.", "Together these used 9.5 vCPU-hours.", "Its runs, timed or not, include those on the perfect crystal, but not any shared ones behind its elements' energies and its competing phases."]}}